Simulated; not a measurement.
{"formula": "CsTaWO6", "space_group": "Imma", "property": "refractive index and optical absorption", "method": {"name": "r²SCAN by independent particles, moved to HSE06's gap, without excitons, local fields, phonons or spin–orbit coupling", "program": "dft", "known_error": "In our tests on 54 crystals with direct gaps over 1.2 eV, it missed the refractive index measured below the gap by 3% on average, while Abbe numbers were about a quarter too high, and absorption near the edge was often only half the measured."}, "notes": ["If p, d or f levels of W form a band edge, spin–orbit coupling mixes them, which can brighten a weak or forbidden transition, though not one that parity forbids, and can shrink the spread between polarisations.", "The onsets share the error of HSE06's gap. In our tests on 35 oxides of early transition metals to which it gave over 4 eV, HSE06's gap was always wider than the measured one, mostly an edge of absorption, by 1.0 eV on average.", "Coordinates of k are in the reciprocal axes of the conventional cell.", "The remaining notes are on the crystal's structure and ground state.", "In a wide-gap oxide of Ti, V, Nb, Ta, Mo or W, the gap in r²SCAN is typically 0 to 15% below the measured edge of absorption, by our tests.", "With spin–orbit coupling a gap in r²SCAN is usually too narrow, so it needn't be nearer the real one than the gap without."], "caution": "Some of these results are doubtful; see the notes after them.", "structure": {"cell": {"a": 7.31, "b": 7.376, "c": 10.401}, "sites": [["Cs", "4e", 0, 0.25, 0.6276], ["Ta", "4a", 0, 0, 0], ["W", "4c", 0.25, 0.25, 0.25], ["O", "4e", 0, 0.25, 0.3075], ["O", "4e", 0, 0.25, 0.9366], ["O", "16j", 0.1895, 0.0686, 0.1275]], "relaxed_in": "r²SCAN", "starting_structure": "a calculated one from the Materials Project"}, "values": {"refractive_index_at_long_wavelengths": 2.13, "electronic_permittivity": 4.54, "refractive_index_at_589_nm": 2.21, "refractive_index_at_589_nm_by_polarisation": {"along a": 2.2, "along b": 2.22, "along c": 2.21}, "birefringence_at_long_wavelengths": 0.015, "birefringence_at_589_nm": 0.013, "abbe_number": 19, "onset_of_direct_absorption_at_1_per_μm_eV": 4.42, "onset_above_band_gap_eV": 0.2, "onset_of_direct_absorption_at_10_per_μm_eV": 4.72, "direct_absorption_at_589_nm_per_μm": 0, "efficiency_of_an_ideal_solar_cell_0.5_μm_thick_by_direct_absorption_percent": 0.0}, "ground_state": {"method": "r²SCAN", "program": "dft", "energy_above_hull_meV_per_atom": 7, "magnetic_order": "none"}, "notes_on_the_results": {"notes": ["Every transition is moved up by 0.97 eV, which makes the least direct gap 4.33 eV, as in HSE06. The band gap in HSE06 is 4.22 eV, and without phonons nothing is absorbed between the two.", "The transition across r²SCAN's least direct gap, at the zone-boundary point k = (0, 0, 1), is forbidden or nearly so: its Kane energy 2|p|²/m is under 0.01 eV. The first transition at that point whose mean Kane energy is 1 eV or more lies 0.40 eV higher.", "Some polarisation reaches 1 per μm at 4.38 eV, and at 4.49 eV all of them do, a spread of 0.12 eV. By axis, it is first reached at 4.49 eV along a, 4.38 eV along b and 4.41 eV along c.", "Up to 11 eV, the mean ε₂, smoothed by 0.1 eV, has peaks of 12 at 5.4 eV and 2.8 at 10.5 eV.", "Spin–orbit coupling, which is left out, narrows the least direct gap by 0.08 eV, and may move the onsets by as much.", "The remaining notes are on the crystal's structure and ground state.", "The crystal lies 7 meV per atom above another structure of this formula, one from our own calculations in space group Ima2."]}, "run_times": {"this_property": ["HSE06 single point with band energies (18 atoms, 3×3×3 k-mesh, bands at 6 k-points): 16 s on 16 vCPUs (AMD EPYC).", "r²SCAN single point with independent-particle optics (18 atoms, 72 k-points, 36-point k-mesh for the optics, 151 bands, k·p interpolation between the k-points): 61 s on 4 vCPUs (AMD EPYC).", "r²SCAN single point with independent-particle optics (18 atoms, 72 k-points, 1 k-point for the optics, 50 empty bands): 15 s on 4 vCPUs (AMD EPYC).", "Together these used 9.3 vCPU-minutes."]}}